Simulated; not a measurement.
{"subject": "A step of wet etching: the Si–O bond of SiF₃–OSiH₃, attacked in water by H₃PO₄, with 1 further water molecule", "context": "The cluster is a free molecule that stands for one site of SiO₂, with no lattice to hold it. The etchant is met in hot phosphoric acid. Clusters and etchants are crossed systematically, so this needn't be a workable etch, and one step's rate isn't a film's etch rate.", "cluster_smiles": "F[Si:1](F)(F)[O:2][SiH3]", "etchant_smiles": "[OH:3]P(O)(O)=O", "numbered_atoms": "1 is the centre, 2 leaves it, and 3 or an atom like it attacks. Protons on N, O, S and halogens are free to move, so the names are of the starting forms.", "total_charge": 0, "method": {"search": "A learned potential (OrbMol-v2), with a correction for the solvent that we fitted to DFT, searched at random for the complexes, intermediates and saddles, with protons passing directly or by way of the other molecules. It kept only paths on which the named etchant breaks the named bond, though a water may bind the centre too, and which leave the cluster's other bonds whole. So an attack by another of the molecules, on another bond or on a capping group may be faster. Most of that search ran on a quicker network that we taught to copy the potential, which then refined the lowest. All structures are closed shells, so no path by way of radicals, or of the solid's own electrons and holes, was searched.", "structures_and_vibrations": "B3LYP-D4 in PySCF, in a C-PCM continuum of water with SMD's radii (but at least 2 Å for metals), then converged the lowest candidates, followed each saddle downhill to both its ends by relaxations in short steps, and gave the vibrations, by differences of its forces. Its basis is def2-SVP on H to F, and def2-TZVP on heavier atoms without the main groups' f functions, with diffuse functions on N, chalcogens and halogens. Every structure, vibration and energy here is from DFT or beyond. ", "energies": "Final energies are single points by PySCF, in the def2-TZVPD basis with density fitting, in SMD's continuum of water at 25 °C, with SMD18's radii for Br and I and at least 2 Å for each metal. Elements past Kr have def2's scalar-relativistic core potentials, and there is no other relativity, no spin–orbit coupling and no counterpoise correction. The second continuum is C-PCM, with 1.2 times the van der Waals radii (1.32 Å for H, and at least 2.4 Å for metals) and no surface tensions. The values in a vacuum are on the same structures. There most ions with two or more negative charges don't bind their last electrons, which only the basis holds in. CCSD(T) is a composite estimate of its basis limit in a vacuum, with ωB97M-V's solvation energy added: Hartree–Fock in quadruple zeta, MP2's correlation extrapolated from triple and quadruple zeta (both by PySCF), and Psi4's DLPNO-CCSD(T) less its local MP2 in triple zeta, with its normal cut-offs, but for a tight one on pairs and looser ones on triples. The bases are jun-cc-pV(n+d)Z for H, B to F and Al to Cl, cc-pwCVnZ for the d block, and aug-cc-pwCVnZ less its highest diffuse shell for the heavier p block, with core potentials from Cu on. The d block's outer cores and the heavier p block's d shells are correlated, and other cores are frozen. On 14 small reactions of ours, the local approximation was 0.014 eV (0.6% of their mean size) from canonical CCSD(T) on average, and at most 0.04 eV (3%), and bound every complex a little too weakly.", "charges_and_bond_orders": "Charges, Wiberg's bond orders (both in intrinsic atomic orbitals) and frontier levels are ωB97M-V's in SMD. Atoms are numbered by their lines in that point's own structure, and angles are in degrees.", "free_energies": "A free energy adds to each method's energy the zero-point and thermal terms of a rigid rotor and harmonic oscillator, with Grimme's free-rotor entropy for soft modes, at 1 mol/L. Each state is the lowest arrangement that was found for it, with no symmetry number or entropy of conformers, so values are for one bond. Changes of conformer and of hydrogen bonds, the moves of protons away from an intermediate's centre or within the reactants' and products' complexes, and a metal's uptake of water are all taken to be fast.", "barriers_and_rates": "The barrier is the largest rise in free energy along the path, from the separate reactants, their complex, or any intermediate that is reached before that rise's top. B3LYP-D4, with estimated thermal terms, judges which minima off the path are so reached. But where such a minimum seemed deep enough to raise the barrier, and its way in lay within about 30 kJ/mol of that top, ωB97M-V at 25 °C settles it for all methods. Every method's barrier is along the path that is lowest by ωB97M-V, which needn't be its own lowest. Rates are Eyring's, with no tunnelling or recrossing. The continuum is that of pure water at 25 °C at every temperature, which is a rough stand-in for a hot or concentrated bath, and its own entropy is counted in the energy. Bringing molecules together costs a gas's entropy here, so a barrier from the separate reactants probably grows too fast with temperature, by roughly 15 kJ/mol in 100 K, and these rates give no reliable activation energy."}, "known_errors": "These calculations missed their check against measurements, in every method. On 31 measured rates of molecules in water, ωB97M-V's barriers are 13 kJ/mol (17%) off on average, which is over a hundredfold in rate. It orders 49 of 53 clearly different pairs of molecules' rates rightly, but its differences are about as far off as the measured ones are large. Against 19 etch rates of Si, Ge and their compounds, each taken as one site's barrier, it's 27 kJ/mol (30%) off, and orders only 16 of 21 clear pairs rightly, so it doesn't predict selectivities. Its 22 activation energies are 30 kJ/mol (51%) too low on average. No molecule tested an oxidation, fluoride's attack on Si, or any bond of Si or Ge but Si–O, and nothing tested HfO₂, ZrO₂, a low-k film or any III–V compound but AlN. For Si–O bonds, ωB97M-V's barriers are 13 kJ/mol (19%) too high on average for four methylsiloxanes with H₃O⁺ and OH⁻, but 30 (30%) too low against six etch rates of silica. In our own tests, three new searches in place of the one, with an earlier and less thorough way of following them up, moved 102 barriers by 4 kJ/mol (6%) on average, 13 of them by over 10, and by at most 26. Converging and vibrating the structures again in a triple-zeta basis on every atom moved 21 smaller cases' barriers by 1.2 kJ/mol (1.4%) on average, and by at most 4. The forces leave out the grid's response. Adding it, on a finer grid, moved 34 structures' free energies by 0.3 kJ/mol on average (0.4% of a typical barrier), and by at most 3.", "separate_reactants": {"about": "The zero of every level is the cluster alone at 1 mol/L, and the etchant together with its waters at 1 mol/L, each in the continuum.", "cluster": {"centre": "Si2", "centre's_charge": 2.16, "centre's_neighbours": [{"atoms": "Si2–O5", "group": "O(Si), which leaves", "length_ang": 1.569, "bond_order": 0.81, "charge": -1.02, "hydrogen_bonds_accepted": 0}, {"atoms": "Si2–F1", "group": "F", "length_ang": 1.585, "bond_order": 0.66, "charge": -0.57, "hydrogen_bonds_accepted": 0, "angle_from_the_leaving_atom": 112}, {"atoms": "Si2–F3", "group": "F", "length_ang": 1.586, "bond_order": 0.66, "charge": -0.57, "hydrogen_bonds_accepted": 0, "angle_from_the_leaving_atom": 112}, {"atoms": "Si2–F4", "group": "F", "length_ang": 1.586, "bond_order": 0.66, "charge": -0.57, "hydrogen_bonds_accepted": 0, "angle_from_the_leaving_atom": 112}], "highest_filled_eV": -11.712, "lowest_empty_eV": 0.612}, "etchant_with_its_waters": {"molecules": "H₃PO₄ + H₂O", "highest_filled_eV": -11.222}}, "mechanism": "associative: the centre takes a new group, and the bond breaks afterwards", "lowest_path_found": [{"point": "the reactants' complex", "molecules": "Si₂H₃OF₃ + H₃PO₄ + H₂O", "free_energy_at_25_C_kJ_per_mol": {"ωB97M-V": 23.1, "PBE0-D3(BJ)": 26.1, "r²SCAN-D4": 22.3, "LC-ωPBE-D3(BJ)": 26.5, "CCSD(T)": 28.5, "ωB97M-V in C-PCM": 26.9}, "energy_without_thermal_terms_by_ωB97M-V_kJ_per_mol": -33.0, "centre": "Si2", "centre's_charge": 2.11, "centre's_neighbours": [{"atoms": "Si2–O5", "group": "O(Si), which leaves", "length_ang": 1.58, "bond_order": 0.8, "charge": -1.01, "hydrogen_bonds_accepted": 0}, {"atoms": "Si2–F1", "group": "F", "length_ang": 1.591, "bond_order": 0.64, "charge": -0.56, "hydrogen_bonds_accepted": 1, "angle_from_the_leaving_atom": 116}, {"atoms": "Si2–F3", "group": "F", "length_ang": 1.597, "bond_order": 0.64, "charge": -0.58, "hydrogen_bonds_accepted": 0, "angle_from_the_leaving_atom": 107}, {"atoms": "Si2–F4", "group": "F", "length_ang": 1.585, "bond_order": 0.66, "charge": -0.57, "hydrogen_bonds_accepted": 0, "angle_from_the_leaving_atom": 117}]}, {"point": "saddle 1", "what": "Between the two ends of its descents, Si2–O9 forms.", "unstable_mode_per_cm": "142i", "that_mode_mostly_changes": ["Si2–O9"], "free_energy_at_25_C_kJ_per_mol": {"ωB97M-V": 21.9, "PBE0-D3(BJ)": 25.8, "r²SCAN-D4": 21.7, "LC-ωPBE-D3(BJ)": 24.6, "CCSD(T)": 31.3, "ωB97M-V in C-PCM": 25.5}, "energy_without_thermal_terms_by_ωB97M-V_kJ_per_mol": -35.1, "note": "By ωB97M-V, with the thermal terms, it lies under a neighbouring minimum, and so is no barrier from that side.", "centre": "Si2", "centre's_charge": 2.07, "centre's_neighbours": [{"atoms": "Si2–O5", "group": "O(Si), which leaves", "length_ang": 1.6, "bond_order": 0.77, "charge": -1.02, "hydrogen_bonds_accepted": 0}, {"atoms": "Si2–F1", "group": "F", "length_ang": 1.603, "bond_order": 0.63, "charge": -0.57, "hydrogen_bonds_accepted": 0, "angle_from_the_leaving_atom": 119}, {"atoms": "Si2–F3", "group": "F", "length_ang": 1.596, "bond_order": 0.64, "charge": -0.57, "hydrogen_bonds_accepted": 0, "angle_from_the_leaving_atom": 120}, {"atoms": "Si2–F4", "group": "F", "length_ang": 1.622, "bond_order": 0.6, "charge": -0.6, "hydrogen_bonds_accepted": 0, "angle_from_the_leaving_atom": 101}, {"atoms": "Si2–O9", "group": "O(P)", "length_ang": 2.27, "bond_order": 0.22, "charge": -0.99, "hydrogen_bonds_accepted": 0, "angle_from_the_leaving_atom": 82}]}, {"point": "intermediate 1", "what": "an adduct", "molecules": "Si₂H₆PO₅F₃ + H₂O", "free_energy_at_25_C_kJ_per_mol": {"ωB97M-V": 16.8, "PBE0-D3(BJ)": 16.5, "r²SCAN-D4": 12.7, "LC-ωPBE-D3(BJ)": 15.4, "CCSD(T)": 26.1, "ωB97M-V in C-PCM": 17.9}, "energy_without_thermal_terms_by_ωB97M-V_kJ_per_mol": -46.7, "centre": "Si2", "centre's_charge": 2.03, "centre's_neighbours": [{"atoms": "Si2–O5", "group": "O(Si), which leaves", "length_ang": 1.659, "bond_order": 0.68, "charge": -1.01, "hydrogen_bonds_accepted": 1}, {"atoms": "Si2–F1", "group": "F", "length_ang": 1.633, "bond_order": 0.59, "charge": -0.58, "hydrogen_bonds_accepted": 1, "angle_from_the_leaving_atom": 119}, {"atoms": "Si2–F3", "group": "F", "length_ang": 1.677, "bond_order": 0.54, "charge": -0.62, "hydrogen_bonds_accepted": 0, "angle_from_the_leaving_atom": 93}, {"atoms": "Si2–F4", "group": "F", "length_ang": 1.619, "bond_order": 0.61, "charge": -0.59, "hydrogen_bonds_accepted": 0, "angle_from_the_leaving_atom": 122}, {"atoms": "Si2–O7", "group": "O(P)", "length_ang": 1.811, "bond_order": 0.48, "charge": -0.96, "hydrogen_bonds_accepted": 0, "angle_from_the_leaving_atom": 91}]}, {"point": "saddle 2", "what": "Between the two ends of its descents, Si2–O12 forms.", "unstable_mode_per_cm": "54i", "that_mode_mostly_changes": ["Si2–O12"], "free_energy_at_25_C_kJ_per_mol": {"ωB97M-V": 39.6, "PBE0-D3(BJ)": 48.3, "r²SCAN-D4": 40.7, "LC-ωPBE-D3(BJ)": 42.4, "CCSD(T)": 54.4, "ωB97M-V in C-PCM": 40.5}, "energy_without_thermal_terms_by_ωB97M-V_kJ_per_mol": -31.2, "centre": "Si2", "centre's_charge": 1.98, "centre's_neighbours": [{"atoms": "Si2–O5", "group": "O(Si), which leaves", "length_ang": 1.703, "bond_order": 0.61, "charge": -1.01, "hydrogen_bonds_accepted": 1}, {"atoms": "Si2–F1", "group": "F", "length_ang": 1.652, "bond_order": 0.57, "charge": -0.61, "hydrogen_bonds_accepted": 0, "angle_from_the_leaving_atom": 160}, {"atoms": "Si2–F3", "group": "F", "length_ang": 1.669, "bond_order": 0.55, "charge": -0.61, "hydrogen_bonds_accepted": 0, "angle_from_the_leaving_atom": 91}, {"atoms": "Si2–F4", "group": "F", "length_ang": 1.631, "bond_order": 0.58, "charge": -0.61, "hydrogen_bonds_accepted": 0, "angle_from_the_leaving_atom": 101}, {"atoms": "Si2–O9", "group": "O(P)", "length_ang": 1.806, "bond_order": 0.48, "charge": -0.95, "hydrogen_bonds_accepted": 0, "angle_from_the_leaving_atom": 89}, {"atoms": "Si2–O12", "group": "OH₂", "length_ang": 2.422, "bond_order": 0.15, "charge": -0.68, "hydrogen_bonds_accepted": 1, "angle_from_the_leaving_atom": 82}]}, {"point": "intermediate 2", "what": "an adduct", "molecules": "Si₂H₈PO₆F₃", "free_energy_at_25_C_kJ_per_mol": {"ωB97M-V": 31.4, "PBE0-D3(BJ)": 40.5, "r²SCAN-D4": 32.0, "LC-ωPBE-D3(BJ)": 31.0, "CCSD(T)": 46.5, "ωB97M-V in C-PCM": 35.3}, "energy_without_thermal_terms_by_ωB97M-V_kJ_per_mol": -38.7, "centre": "Si2", "centre's_charge": 1.96, "centre's_neighbours": [{"atoms": "Si2–O5", "group": "O(Si), which leaves", "length_ang": 1.739, "bond_order": 0.55, "charge": -1.0, "hydrogen_bonds_accepted": 1}, {"atoms": "Si2–F1", "group": "F", "length_ang": 1.668, "bond_order": 0.54, "charge": -0.63, "hydrogen_bonds_accepted": 0, "angle_from_the_leaving_atom": 168}, {"atoms": "Si2–F3", "group": "F", "length_ang": 1.678, "bond_order": 0.53, "charge": -0.62, "hydrogen_bonds_accepted": 0, "angle_from_the_leaving_atom": 91}, {"atoms": "Si2–F4", "group": "F", "length_ang": 1.656, "bond_order": 0.55, "charge": -0.62, "hydrogen_bonds_accepted": 0, "angle_from_the_leaving_atom": 96}, {"atoms": "Si2–O9", "group": "O(P)", "length_ang": 1.83, "bond_order": 0.45, "charge": -0.95, "hydrogen_bonds_accepted": 0, "angle_from_the_leaving_atom": 89}, {"atoms": "Si2–O12", "group": "OH₂", "length_ang": 1.981, "bond_order": 0.34, "charge": -0.67, "hydrogen_bonds_accepted": 0, "angle_from_the_leaving_atom": 85}]}, {"point": "saddle 3", "what": "Between the two ends of its descents, H17 moves from O11 to O5.", "unstable_mode_per_cm": "676i", "that_mode_mostly_changes": ["O5–H17", "O11–H17"], "free_energy_at_25_C_kJ_per_mol": {"ωB97M-V": 30.2, "PBE0-D3(BJ)": 35.0, "r²SCAN-D4": 25.7, "LC-ωPBE-D3(BJ)": 26.7, "CCSD(T)": 45.6, "ωB97M-V in C-PCM": 33.1}, "energy_without_thermal_terms_by_ωB97M-V_kJ_per_mol": -30.1, "note": "By ωB97M-V, with the thermal terms, it lies under a neighbouring minimum, and so is no barrier from that side.", "centre": "Si2", "centre's_charge": 1.97, "centre's_neighbours": [{"atoms": "Si2–O5", "group": "O(Si), which leaves", "length_ang": 1.795, "bond_order": 0.49, "charge": -0.92, "hydrogen_bonds_accepted": 1}, {"atoms": "Si2–F1", "group": "F", "length_ang": 1.664, "bond_order": 0.55, "charge": -0.63, "hydrogen_bonds_accepted": 0, "angle_from_the_leaving_atom": 174}, {"atoms": "Si2–F3", "group": "F", "length_ang": 1.673, "bond_order": 0.53, "charge": -0.61, "hydrogen_bonds_accepted": 0, "angle_from_the_leaving_atom": 88}, {"atoms": "Si2–F4", "group": "F", "length_ang": 1.657, "bond_order": 0.56, "charge": -0.62, "hydrogen_bonds_accepted": 0, "angle_from_the_leaving_atom": 92}, {"atoms": "Si2–O9", "group": "O(P)", "length_ang": 1.785, "bond_order": 0.49, "charge": -0.96, "hydrogen_bonds_accepted": 0, "angle_from_the_leaving_atom": 90}, {"atoms": "Si2–O12", "group": "OH₂", "length_ang": 1.96, "bond_order": 0.35, "charge": -0.67, "hydrogen_bonds_accepted": 0, "angle_from_the_leaving_atom": 86}], "other_changing_bonds": [{"atoms": "O5–H17", "length_ang": 1.228, "bond_order": 0.38}, {"atoms": "O11–H17", "length_ang": 1.186, "bond_order": 0.43}]}, {"point": "intermediate 3", "what": "an adduct", "molecules": "Si₂H₈PO₆F₃", "free_energy_at_25_C_kJ_per_mol": {"ωB97M-V": 34.8, "PBE0-D3(BJ)": 43.1, "r²SCAN-D4": 35.7, "LC-ωPBE-D3(BJ)": 33.7, "CCSD(T)": 47.5, "ωB97M-V in C-PCM": 39.2}, "energy_without_thermal_terms_by_ωB97M-V_kJ_per_mol": -37.2, "centre": "Si2", "centre's_charge": 1.98, "centre's_neighbours": [{"atoms": "Si2–O5", "group": "OH(Si), which leaves", "length_ang": 1.871, "bond_order": 0.41, "charge": -0.83, "hydrogen_bonds_accepted": 0}, {"atoms": "Si2–F1", "group": "F", "length_ang": 1.653, "bond_order": 0.56, "charge": -0.62, "hydrogen_bonds_accepted": 0, "angle_from_the_leaving_atom": 90}, {"atoms": "Si2–F3", "group": "F", "length_ang": 1.667, "bond_order": 0.53, "charge": -0.61, "hydrogen_bonds_accepted": 0, "angle_from_the_leaving_atom": 85}, {"atoms": "Si2–F4", "group": "F", "length_ang": 1.655, "bond_order": 0.56, "charge": -0.62, "hydrogen_bonds_accepted": 0, "angle_from_the_leaving_atom": 175}, {"atoms": "Si2–O9", "group": "O(P)", "length_ang": 1.752, "bond_order": 0.53, "charge": -0.97, "hydrogen_bonds_accepted": 0, "angle_from_the_leaving_atom": 89}, {"atoms": "Si2–O12", "group": "OH₂", "length_ang": 1.928, "bond_order": 0.37, "charge": -0.67, "hydrogen_bonds_accepted": 0, "angle_from_the_leaving_atom": 86}]}, {"point": "saddle 4", "what": "Between the two ends of its descents, H20 moves from O12 to O7.", "unstable_mode_per_cm": "481i", "that_mode_mostly_changes": ["O12–H20", "O7–H20"], "free_energy_at_25_C_kJ_per_mol": {"ωB97M-V": 43.7, "PBE0-D3(BJ)": 49.5, "r²SCAN-D4": 42.2, "LC-ωPBE-D3(BJ)": 39.8, "CCSD(T)": 61.3, "ωB97M-V in C-PCM": 44.1}, "energy_without_thermal_terms_by_ωB97M-V_kJ_per_mol": -19.3, "centre": "Si2", "centre's_charge": 1.97, "centre's_neighbours": [{"atoms": "Si2–O5", "group": "OH(Si), which leaves", "length_ang": 1.927, "bond_order": 0.36, "charge": -0.81, "hydrogen_bonds_accepted": 0}, {"atoms": "Si2–F1", "group": "F", "length_ang": 1.663, "bond_order": 0.55, "charge": -0.62, "hydrogen_bonds_accepted": 0, "angle_from_the_leaving_atom": 177}, {"atoms": "Si2–F3", "group": "F", "length_ang": 1.67, "bond_order": 0.54, "charge": -0.63, "hydrogen_bonds_accepted": 0, "angle_from_the_leaving_atom": 89}, {"atoms": "Si2–F4", "group": "F", "length_ang": 1.661, "bond_order": 0.55, "charge": -0.62, "hydrogen_bonds_accepted": 0, "angle_from_the_leaving_atom": 86}, {"atoms": "Si2–O9", "group": "O(P)", "length_ang": 1.823, "bond_order": 0.46, "charge": -0.96, "hydrogen_bonds_accepted": 0, "angle_from_the_leaving_atom": 86}, {"atoms": "Si2–O12", "group": "OH", "length_ang": 1.777, "bond_order": 0.5, "charge": -0.8, "hydrogen_bonds_accepted": 1, "angle_from_the_leaving_atom": 84}], "other_changing_bonds": [{"atoms": "O7–H20", "length_ang": 1.14, "bond_order": 0.49}, {"atoms": "O12–H20", "length_ang": 1.293, "bond_order": 0.34}]}, {"point": "intermediate 4", "what": "an adduct", "molecules": "Si₂H₈PO₆F₃", "free_energy_at_25_C_kJ_per_mol": {"ωB97M-V": 42.2, "PBE0-D3(BJ)": 50.2, "r²SCAN-D4": 43.7, "LC-ωPBE-D3(BJ)": 39.8, "CCSD(T)": 59.5, "ωB97M-V in C-PCM": 42.2}, "energy_without_thermal_terms_by_ωB97M-V_kJ_per_mol": -23.0, "centre": "Si2", "centre's_charge": 1.97, "centre's_neighbours": [{"atoms": "Si2–O5", "group": "OH(Si), which leaves", "length_ang": 1.934, "bond_order": 0.35, "charge": -0.81, "hydrogen_bonds_accepted": 0}, {"atoms": "Si2–F1", "group": "F", "length_ang": 1.665, "bond_order": 0.54, "charge": -0.63, "hydrogen_bonds_accepted": 0, "angle_from_the_leaving_atom": 85}, {"atoms": "Si2–F3", "group": "F", "length_ang": 1.665, "bond_order": 0.55, "charge": -0.63, "hydrogen_bonds_accepted": 0, "angle_from_the_leaving_atom": 176}, {"atoms": "Si2–F4", "group": "F", "length_ang": 1.671, "bond_order": 0.54, "charge": -0.63, "hydrogen_bonds_accepted": 0, "angle_from_the_leaving_atom": 89}, {"atoms": "Si2–O9", "group": "O(P)", "length_ang": 1.843, "bond_order": 0.44, "charge": -0.96, "hydrogen_bonds_accepted": 0, "angle_from_the_leaving_atom": 85}, {"atoms": "Si2–O12", "group": "OH", "length_ang": 1.749, "bond_order": 0.54, "charge": -0.85, "hydrogen_bonds_accepted": 1, "angle_from_the_leaving_atom": 84}], "imaginary_modes_counted_as_real_per_cm": ["18i"]}, {"point": "saddle 5", "what": "Between the two ends of its descents, Si2–O5 breaks.", "unstable_mode_per_cm": "81i", "that_mode_mostly_changes": ["Si2–O5"], "free_energy_at_25_C_kJ_per_mol": {"ωB97M-V": 54.4, "PBE0-D3(BJ)": 62.7, "r²SCAN-D4": 55.6, "LC-ωPBE-D3(BJ)": 55.3, "CCSD(T)": 70.7, "ωB97M-V in C-PCM": 54.9}, "energy_without_thermal_terms_by_ωB97M-V_kJ_per_mol": -11.7, "centre": "Si2", "centre's_charge": 1.99, "centre's_neighbours": [{"atoms": "Si2–O5", "group": "OH(Si), which leaves", "length_ang": 2.391, "bond_order": 0.16, "charge": -0.85, "hydrogen_bonds_accepted": 0}, {"atoms": "Si2–F1", "group": "F", "length_ang": 1.654, "bond_order": 0.56, "charge": -0.61, "hydrogen_bonds_accepted": 0, "angle_from_the_leaving_atom": 77}, {"atoms": "Si2–F3", "group": "F", "length_ang": 1.633, "bond_order": 0.58, "charge": -0.61, "hydrogen_bonds_accepted": 0, "angle_from_the_leaving_atom": 174}, {"atoms": "Si2–F4", "group": "F", "length_ang": 1.663, "bond_order": 0.56, "charge": -0.62, "hydrogen_bonds_accepted": 0, "angle_from_the_leaving_atom": 86}, {"atoms": "Si2–O9", "group": "O(P)", "length_ang": 1.804, "bond_order": 0.47, "charge": -0.95, "hydrogen_bonds_accepted": 0, "angle_from_the_leaving_atom": 82}, {"atoms": "Si2–O12", "group": "OH", "length_ang": 1.71, "bond_order": 0.61, "charge": -0.86, "hydrogen_bonds_accepted": 1, "angle_from_the_leaving_atom": 82}]}, {"point": "the products' complex", "molecules": "SiH₂PO₄F₃ + SiH₄O + H₂O", "free_energy_at_25_C_kJ_per_mol": {"ωB97M-V": 39.2, "PBE0-D3(BJ)": 35.4, "r²SCAN-D4": 33.2, "LC-ωPBE-D3(BJ)": 39.5, "CCSD(T)": 41.9, "ωB97M-V in C-PCM": 44.9}, "energy_without_thermal_terms_by_ωB97M-V_kJ_per_mol": -19.7, "centre": "Si2", "centre's_charge": 2.15, "centre's_neighbours": [{"atoms": "Si2–O5", "group": "OH(Si), which leaves", "length_ang": 3.257, "bond_order": 0, "charge": -0.87, "hydrogen_bonds_accepted": 1}, {"atoms": "Si2–F1", "group": "F", "length_ang": 1.579, "bond_order": 0.67, "charge": -0.56, "hydrogen_bonds_accepted": 0}, {"atoms": "Si2–F3", "group": "F", "length_ang": 1.579, "bond_order": 0.67, "charge": -0.56, "hydrogen_bonds_accepted": 0}, {"atoms": "Si2–F4", "group": "F", "length_ang": 1.579, "bond_order": 0.67, "charge": -0.56, "hydrogen_bonds_accepted": 0}, {"atoms": "Si2–O11", "group": "O(P)", "length_ang": 1.591, "bond_order": 0.76, "charge": -0.98, "hydrogen_bonds_accepted": 0}]}], "barrier": {"at_25_C_kJ_per_mol": {"ωB97M-V": 54.4, "PBE0-D3(BJ)": 62.7, "r²SCAN-D4": 55.6, "LC-ωPBE-D3(BJ)": 55.3, "CCSD(T)": 70.7, "ωB97M-V in C-PCM": 54.9}, "range_over_the_methods_kJ_per_mol": 16.3, "that_range_as_percent_of_ωB97M-V's_barrier": 30, "by_ωB97M-V_it_runs": "from the separate reactants to saddle 5", "its_parts_by_ωB97M-V_kJ_per_mol": {"energy_in_a_vacuum": -6.8, "the_continuum": -4.9, "zero_point_energy": 7.8, "thermal_enthalpy": -4.1, "minus_T_times_entropy": 62.5}, "the_same_rise_by_the_structures'_B3LYP-D4_kJ_per_mol": 66.6}, "rates": [{"celsius": 25, "barrier_by_ωB97M-V_kJ_per_mol": 54.4, "log10_of_the_rate_per_second_with_1_mol_per_L_of_etchant": {"ωB97M-V": 3.3, "PBE0-D3(BJ)": 1.8, "r²SCAN-D4": 3.1, "LC-ωPBE-D3(BJ)": 3.1, "CCSD(T)": 0.4, "ωB97M-V in C-PCM": 3.2}, "log10_of_the_dilute_rate_constant_from_the_separate_reactants_by_ωB97M-V_L_per_mol_s": 3.3}, {"celsius": 80, "barrier_by_ωB97M-V_kJ_per_mol": 65.6, "log10_of_the_rate_per_second_with_1_mol_per_L_of_etchant": {"ωB97M-V": 3.2, "PBE0-D3(BJ)": 1.9, "r²SCAN-D4": 3.0, "LC-ωPBE-D3(BJ)": 3.0, "CCSD(T)": 0.8, "ωB97M-V in C-PCM": 3.1}}, {"celsius": 160, "barrier_by_ωB97M-V_kJ_per_mol": 81.7, "log10_of_the_rate_per_second_with_1_mol_per_L_of_etchant": {"ωB97M-V": 3.1, "PBE0-D3(BJ)": 2.1, "r²SCAN-D4": 3.0, "LC-ωPBE-D3(BJ)": 3.0, "CCSD(T)": 1.1, "ωB97M-V in C-PCM": 3.0}}], "another_path": {"mechanism": "associative: the centre takes a new group, and the bond breaks afterwards", "points": ["the reactants' complex", "saddle 1", "intermediate 1", "saddle 2", "intermediate 2", "saddle 3", "intermediate 3", {"point": "saddle 6", "what": "Between the two ends of its descents, Si2–O12 breaks.", "unstable_mode_per_cm": "63i", "that_mode_mostly_changes": ["Si2–O12"], "free_energy_at_25_C_kJ_per_mol": {"ωB97M-V": 57.4, "PBE0-D3(BJ)": 59.9, "r²SCAN-D4": 54.2, "LC-ωPBE-D3(BJ)": 56.7, "CCSD(T)": 68.0, "ωB97M-V in C-PCM": 56.7}, "energy_without_thermal_terms_by_ωB97M-V_kJ_per_mol": -8.8, "centre": "Si2", "centre's_charge": 2.03, "centre's_neighbours": [{"atoms": "Si2–O5", "group": "OH(Si), which leaves", "length_ang": 1.85, "bond_order": 0.44, "charge": -0.84, "hydrogen_bonds_accepted": 0}, {"atoms": "Si2–F1", "group": "F", "length_ang": 1.644, "bond_order": 0.58, "charge": -0.61, "hydrogen_bonds_accepted": 0, "angle_from_the_leaving_atom": 167}, {"atoms": "Si2–F3", "group": "F", "length_ang": 1.637, "bond_order": 0.58, "charge": -0.58, "hydrogen_bonds_accepted": 0, "angle_from_the_leaving_atom": 84}, {"atoms": "Si2–F4", "group": "F", "length_ang": 1.612, "bond_order": 0.61, "charge": -0.59, "hydrogen_bonds_accepted": 0, "angle_from_the_leaving_atom": 94}, {"atoms": "Si2–O9", "group": "O(P)", "length_ang": 1.687, "bond_order": 0.62, "charge": -0.97, "hydrogen_bonds_accepted": 0, "angle_from_the_leaving_atom": 88}, {"atoms": "Si2–O12", "group": "OH₂", "length_ang": 2.924, "bond_order": 0.06, "charge": -0.72, "hydrogen_bonds_accepted": 1, "angle_from_the_leaving_atom": 81}]}, {"point": "intermediate 5", "what": "an adduct", "molecules": "Si₂H₆PO₅F₃ + H₂O", "free_energy_at_25_C_kJ_per_mol": {"ωB97M-V": 47.5, "PBE0-D3(BJ)": 49.4, "r²SCAN-D4": 47.2, "LC-ωPBE-D3(BJ)": 46.4, "CCSD(T)": 55.8, "ωB97M-V in C-PCM": 57.6}, "energy_without_thermal_terms_by_ωB97M-V_kJ_per_mol": -19.4, "centre": "Si2", "centre's_charge": 2.06, "centre's_neighbours": [{"atoms": "Si2–O5", "group": "OH(Si), which leaves", "length_ang": 1.882, "bond_order": 0.41, "charge": -0.83, "hydrogen_bonds_accepted": 0}, {"atoms": "Si2–F1", "group": "F", "length_ang": 1.646, "bond_order": 0.58, "charge": -0.61, "hydrogen_bonds_accepted": 0, "angle_from_the_leaving_atom": 175}, {"atoms": "Si2–F3", "group": "F", "length_ang": 1.621, "bond_order": 0.61, "charge": -0.57, "hydrogen_bonds_accepted": 0, "angle_from_the_leaving_atom": 84}, {"atoms": "Si2–F4", "group": "F", "length_ang": 1.614, "bond_order": 0.62, "charge": -0.58, "hydrogen_bonds_accepted": 0, "angle_from_the_leaving_atom": 86}, {"atoms": "Si2–O7", "group": "O(P)", "length_ang": 1.65, "bond_order": 0.65, "charge": -0.97, "hydrogen_bonds_accepted": 0, "angle_from_the_leaving_atom": 91}]}, {"point": "saddle 7", "what": "Between the two ends of its descents, Si2–O5 breaks.", "unstable_mode_per_cm": "69i", "that_mode_mostly_changes": ["Si2–O5"], "free_energy_at_25_C_kJ_per_mol": {"ωB97M-V": 52.3, "PBE0-D3(BJ)": 55.8, "r²SCAN-D4": 51.0, "LC-ωPBE-D3(BJ)": 55.8, "CCSD(T)": 59.9, "ωB97M-V in C-PCM": 58.1}, "energy_without_thermal_terms_by_ωB97M-V_kJ_per_mol": -7.9, "centre": "Si2", "centre's_charge": 2.1, "centre's_neighbours": [{"atoms": "Si2–O5", "group": "OH(Si), which leaves", "length_ang": 2.379, "bond_order": 0.18, "charge": -0.88, "hydrogen_bonds_accepted": 0}, {"atoms": "Si2–F1", "group": "F", "length_ang": 1.588, "bond_order": 0.65, "charge": -0.56, "hydrogen_bonds_accepted": 0, "angle_from_the_leaving_atom": 77}, {"atoms": "Si2–F3", "group": "F", "length_ang": 1.587, "bond_order": 0.66, "charge": -0.56, "hydrogen_bonds_accepted": 0, "angle_from_the_leaving_atom": 78}, {"atoms": "Si2–F4", "group": "F", "length_ang": 1.607, "bond_order": 0.63, "charge": -0.59, "hydrogen_bonds_accepted": 0, "angle_from_the_leaving_atom": 175}, {"atoms": "Si2–O11", "group": "O(P)", "length_ang": 1.611, "bond_order": 0.72, "charge": -0.97, "hydrogen_bonds_accepted": 0, "angle_from_the_leaving_atom": 84}]}, "the products' complex"], "barrier_at_25_C_kJ_per_mol": {"ωB97M-V": 57.4, "PBE0-D3(BJ)": 59.9, "r²SCAN-D4": 54.2, "LC-ωPBE-D3(BJ)": 56.7, "CCSD(T)": 68.0, "ωB97M-V in C-PCM": 58.1}}, "a_third_path": {"mechanism": "associative: the centre takes a new group, and the bond breaks afterwards", "points": ["the reactants' complex", "saddle 1", "intermediate 1", {"point": "saddle 8", "what": "Between the two ends of its descents, Si2–O5 breaks and H19 moves from O12 to O5.", "unstable_mode_per_cm": "140i", "that_mode_mostly_changes": ["Si2–O5"], "free_energy_at_25_C_kJ_per_mol": {"ωB97M-V": 57.6, "PBE0-D3(BJ)": 60.6, "r²SCAN-D4": 55.0, "LC-ωPBE-D3(BJ)": 61.6, "CCSD(T)": 65.7, "ωB97M-V in C-PCM": 58.6}, "energy_without_thermal_terms_by_ωB97M-V_kJ_per_mol": -0.7, "centre": "Si2", "centre's_charge": 2.1, "centre's_neighbours": [{"atoms": "Si2–O5", "group": "OH(Si), which leaves", "length_ang": 2.362, "bond_order": 0.19, "charge": -0.88, "hydrogen_bonds_accepted": 0}, {"atoms": "Si2–F1", "group": "F", "length_ang": 1.586, "bond_order": 0.66, "charge": -0.56, "hydrogen_bonds_accepted": 0, "angle_from_the_leaving_atom": 79}, {"atoms": "Si2–F3", "group": "F", "length_ang": 1.589, "bond_order": 0.65, "charge": -0.56, "hydrogen_bonds_accepted": 0, "angle_from_the_leaving_atom": 78}, {"atoms": "Si2–F4", "group": "F", "length_ang": 1.606, "bond_order": 0.63, "charge": -0.59, "hydrogen_bonds_accepted": 0, "angle_from_the_leaving_atom": 176}, {"atoms": "Si2–O11", "group": "O(P)", "length_ang": 1.616, "bond_order": 0.7, "charge": -0.97, "hydrogen_bonds_accepted": 0, "angle_from_the_leaving_atom": 83}]}, "the products' complex"], "barrier_at_25_C_kJ_per_mol": {"ωB97M-V": 57.6, "PBE0-D3(BJ)": 60.6, "r²SCAN-D4": 55.0, "LC-ωPBE-D3(BJ)": 61.6, "CCSD(T)": 65.7, "ωB97M-V in C-PCM": 58.6}}, "net_reaction": {"about": "That bond's reaction with the neutral reagent, between separate molecules in the continuum with no explicit water, each at 1 mol/L but for water, which is pure. Against eight measured equilibria, ωB97M-V's net reactions are 28 kJ/mol (109%) too favourable for the four in which HF replaces a borate's OH, and 6 (47%) off on average for the rest.", "smiles": "F[Si](F)(F)O[SiH3] + O=P(O)(O)O >> O=P(O)(O)O[Si](F)(F)F + O[SiH3]", "free_energy_at_25_C_kJ_per_mol": {"ωB97M-V": 25.9, "PBE0-D3(BJ)": 25.7, "r²SCAN-D4": 24.9, "LC-ωPBE-D3(BJ)": 26.6, "CCSD(T)": 26.6, "ωB97M-V in C-PCM": 27.4}, "energy_without_thermal_terms_by_ωB97M-V_kJ_per_mol": 24.5}, "other_saddles_or_held_points": {"about": "These are the structures' own B3LYP-D4 energies, with no thermal terms, above the reactants' complex. None is on the paths above.", "list": [{"between": ["the products' complex", "intermediate 3"], "is_a_saddle": true, "energy_kJ_per_mol": 30.6, "changing_bonds_ang": ["Si–O 2.61"]}]}, "starts_in_the_search": 11084, "series": ["Si–OSiH₃, with OH or F on the centre, in which what changes is the number of F groups on the centre", "Si–OSiH₃, with F or OSiH₃ on the centre, in which what changes is the number of OSiH₃ groups on the centre", "SiF₃ bound to another Si through O, in which what changes is the group that leaves", "Si–OSiH₃, with F or CH₃ on the centre, in which what changes is the number of CH₃ groups on the centre", "SiF₃ bound to SiH₃ through a bridge, in which what changes is the bridge", "SiF₃–OSiH₃ with each etchant"], "structures_ang": {"the separate cluster": ["F -0.840 -1.371 2.127", "Si -1.008 -0.107 1.184", "F -0.867 1.173 2.108", "F -2.503 -0.129 0.655", "O 0.038 -0.112 0.014", "Si 1.081 0.096 -1.262", "H 1.416 1.532 -1.351", "H 0.395 -0.367 -2.486", "H 2.287 -0.714 -0.989"], "the reactants' complex": ["F 0.636 1.305 -1.267", "Si -0.319 0.383 -2.142", "F -0.131 0.970 -3.615", "F -1.834 0.714 -1.812", "O 0.072 -1.147 -2.209", "Si 0.281 -2.616 -1.450", "O -0.435 1.247 2.270", "P -0.060 -0.135 1.663", "O -0.722 -0.522 0.401", "O -0.425 -1.187 2.787", "O 1.525 -0.065 1.571", "O -0.238 3.307 0.754", "H 0.777 -3.524 -2.508", "H 1.298 -2.495 -0.385", "H -1.008 -3.109 -0.928", "H -0.364 2.065 1.654", "H 1.943 -0.820 1.119", "H -0.006 -1.047 3.655", "H 0.118 2.998 -0.096", "H -1.109 3.679 0.540"], "saddle 1": ["F -1.405 0.865 -1.301", "Si -1.772 1.155 0.232", "F -1.301 2.588 0.755", "F -3.341 1.503 0.015", "O -1.878 -0.076 1.249", "Si -0.986 -1.218 2.069", "O 1.641 1.818 -1.400", "P 1.645 0.618 -0.369", "O 0.449 0.765 0.499", "O 3.012 0.653 0.418", "O 1.789 -0.725 -1.125", "O -0.331 -1.819 -2.004", "H -0.094 -0.572 3.055", "H -0.222 -2.057 1.123", "H -1.984 -2.052 2.776", "H 2.364 1.822 -2.053", "H 0.923 -1.169 -1.476", "H 3.169 1.459 0.942", "H -0.998 -1.114 -2.059", "H -0.681 -2.444 -1.347"], "intermediate 1": ["F 2.146 0.227 0.340", "Si 0.823 0.927 0.990", "F 1.443 0.707 2.532", "F 0.823 2.534 1.189", "O -0.517 0.002 1.310", "Si -0.981 -0.820 2.698", "O 0.238 1.230 -0.697", "P -0.700 0.644 -1.734", "O -1.831 -0.144 -0.996", "O 0.015 -0.224 -2.775", "O -1.370 1.742 -2.618", "O 2.007 -1.500 -1.964", "H -1.178 0.130 3.813", "H -2.263 -1.467 2.343", "H 0.028 -1.843 3.049", "H -1.976 2.356 -2.163", "H -1.590 -0.245 -0.034", "H 0.839 -0.798 -2.443", "H 1.788 -2.411 -1.705", "H 2.255 -1.048 -1.135"], "saddle 2": ["F 0.866 -2.285 1.193", "Si 0.748 -1.252 -0.092", "F -0.011 -2.449 -0.974", "F 2.254 -1.428 -0.694", "O 0.115 -0.054 -1.123", "Si -0.693 -0.199 -2.567", "O 1.502 2.224 2.403", "P 0.642 1.421 1.393", "O 1.203 0.050 1.074", "O -0.724 1.300 2.119", "O 0.536 2.263 0.084", "O -1.407 -0.975 0.979", "H -2.029 -0.808 -2.368", "H 0.086 -0.993 -3.545", "H -0.856 1.185 -3.072", "H 2.361 2.564 2.088", "H 0.369 1.624 -0.665", "H -1.206 0.465 1.831", "H -1.589 -1.731 1.562", "H -2.166 -0.924 0.374"], "intermediate 2": ["F 0.747 -2.358 1.229", "Si 0.496 -1.279 -0.017", "F -0.162 -2.482 -0.984", "F 2.025 -1.423 -0.634", "O -0.037 -0.047 -1.123", "Si -0.447 -0.184 -2.725", "O 1.721 2.334 2.006", "P 0.571 1.412 1.504", "O 1.054 0.030 1.134", "O -0.342 1.436 2.770", "O -0.152 2.047 0.289", "O -1.280 -1.036 0.828", "H -1.768 -0.837 -2.885", "H 0.580 -0.941 -3.477", "H -0.525 1.202 -3.246", "H 2.416 2.557 1.360", "H -0.200 1.336 -0.453", "H -1.123 0.853 2.734", "H -1.539 -1.731 1.458", "H -2.035 -0.891 0.232"], "saddle 3": ["F 0.840 -2.445 1.095", "Si 0.500 -1.234 0.006", "F 0.108 -2.334 -1.193", "F 2.081 -1.042 -0.450", "O -0.053 0.077 -1.088", "Si -0.618 -0.048 -2.663", "O 1.895 2.018 2.100", "P 0.559 1.460 1.509", "O 0.610 -0.057 1.343", "O -0.401 1.858 2.679", "O 0.186 2.096 0.177", "O -1.375 -1.388 0.557", "H -1.865 -0.840 -2.702", "H 0.412 -0.647 -3.538", "H -0.889 1.347 -3.077", "H 2.681 1.931 1.530", "H 0.031 1.188 -0.570", "H -1.336 1.608 2.565", "H -1.531 -1.381 1.518", "H -1.837 -2.169 0.204"], "intermediate 3": ["F 2.059 -0.924 -0.380", "Si 0.489 -1.258 0.019", "F 0.217 -2.288 -1.263", "F 0.861 -2.490 1.059", "O -0.099 0.090 -1.137", "Si -0.665 -0.068 -2.738", "O 2.076 1.557 2.078", "P 0.614 1.412 1.514", "O 0.429 -0.104 1.336", "O -0.273 1.879 2.733", "O 0.338 2.164 0.252", "O -1.378 -1.527 0.416", "H -1.854 -0.939 -2.732", "H 0.413 -0.605 -3.588", "H -1.012 1.315 -3.125", "H 2.377 2.466 2.257", "H 0.025 1.032 -0.748", "H -1.218 2.011 2.535", "H -1.656 -1.326 1.328", "H -1.746 -2.397 0.183"], "saddle 4": ["F 1.919 -0.492 1.749", "Si 0.543 0.350 1.346", "F 1.062 1.768 2.058", "F -0.320 -0.105 2.691", "O -1.067 1.259 0.804", "Si -1.331 2.157 -0.634", "O 1.160 -1.042 -1.643", "P 0.231 -1.879 -0.767", "O -0.140 -1.106 0.488", "O 0.835 -3.283 -0.412", "O -1.023 -2.234 -1.628", "O 1.152 0.900 -0.230", "H -0.382 3.282 -0.683", "H -1.209 1.251 -1.788", "H -2.721 2.638 -0.479", "H -1.794 1.199 1.450", "H -1.670 -2.851 -1.239", "H 1.579 -3.285 0.220", "H 1.895 1.521 -0.199", "H 1.280 -0.045 -1.104"], "intermediate 4": ["F -2.329 1.412 -0.279", "Si -1.322 0.176 -0.758", "F -2.418 -1.032 -0.423", "F -1.783 0.324 -2.357", "O -0.017 1.578 -1.027", "Si 1.660 1.373 -1.313", "O -0.985 -1.562 2.897", "P -0.030 -0.914 1.846", "O -0.698 0.128 0.976", "O 0.618 -1.997 0.953", "O 1.009 -0.276 2.820", "O 0.001 -0.891 -1.173", "H 1.859 0.729 -2.622", "H 2.245 0.607 -0.198", "H 2.171 2.761 -1.323", "H -1.751 -2.048 2.539", "H 1.747 0.203 2.400", "H 0.469 -1.714 -0.048", "H -0.087 -1.333 -2.030", "H -0.359 2.478 -0.881"], "saddle 5": ["F -2.155 1.448 -0.293", "Si -1.527 0.005 -0.801", "F -2.922 -0.832 -0.942", "F -1.431 0.579 -2.358", "O 0.435 1.308 -0.386", "Si 1.828 1.293 -1.340", "O -0.656 -1.597 3.098", "P -0.165 -0.843 1.830", "O -1.311 -0.398 0.944", "O 0.807 -1.726 1.009", "O 0.578 0.351 2.504", "O -0.365 -1.204 -1.139", "H 1.467 1.332 -2.774", "H 2.533 0.039 -1.015", "H 2.639 2.477 -0.979", "H -1.092 -2.458 2.955", "H 0.864 1.047 1.880", "H 0.513 -1.691 0.021", "H -0.117 -1.314 -2.068", "H 0.079 2.181 -0.147"], "the products' complex": ["F -0.255 -0.129 2.303", "Si -1.216 -1.124 1.544", "F -2.433 -0.300 0.965", "F -1.799 -2.121 2.622", "O -0.200 1.143 -0.561", "Si -1.126 2.508 -0.332", "O 1.736 -1.883 -0.766", "P 0.221 -2.172 -1.012", "O -0.399 -1.047 -1.901", "O -0.018 -3.522 -1.533", "O -0.454 -1.965 0.430", "O 2.286 0.501 0.211", "H -1.362 2.733 1.114", "H -2.401 2.248 -1.033", "H -0.447 3.693 -0.909", "H 1.985 -0.981 -0.387", "H -0.362 -0.119 -1.491", "H 3.044 0.949 -0.200", "H 0.734 1.081 -0.230", "H 2.465 0.506 1.166"], "saddle 6": ["F 1.281 -2.355 0.995", "Si 0.967 -1.186 -0.117", "F -0.013 -2.207 -0.940", "F 2.379 -1.204 -0.895", "O 0.232 0.101 -1.224", "Si -0.638 -0.131 -2.685", "O 1.556 2.085 2.435", "P 0.559 1.421 1.425", "O 1.098 -0.006 1.082", "O -0.703 1.212 2.315", "O 0.351 2.193 0.162", "O -1.648 -0.912 1.161", "H -1.968 -0.684 -2.372", "H 0.160 -1.026 -3.540", "H -0.738 1.230 -3.247", "H 2.349 2.492 2.040", "H 0.271 1.065 -0.840", "H -1.239 0.417 1.985", "H -1.857 -1.687 1.708", "H -2.398 -0.819 0.550"], "intermediate 5": ["F -3.080 -0.900 1.390", "Si -1.536 -0.385 1.143", "F -0.944 -1.458 2.204", "F -1.892 1.140 1.533", "O 0.252 0.193 1.029", "Si 1.666 -0.564 1.636", "O -1.555 -0.756 -0.464", "P -0.861 -0.849 -1.863", "O -1.618 -1.657 -2.832", "O 0.564 -1.420 -1.469", "O -0.669 0.617 -2.392", "O 0.575 2.178 -0.586", "H 1.678 -0.399 3.101", "H 2.768 0.182 0.996", "H 1.658 -1.983 1.245", "H -0.181 1.252 -1.796", "H 0.404 1.024 0.455", "H 1.143 -1.639 -2.221", "H 0.127 3.006 -0.343", "H 1.500 2.416 -0.766"], "saddle 7": ["F 2.194 1.507 -1.128", "Si 1.458 1.490 0.279", "F 0.250 2.504 0.458", "F 2.576 2.216 1.176", "O -0.183 0.578 -1.182", "Si 0.090 -0.383 -2.522", "O 1.120 -1.620 2.840", "P 0.456 -1.184 1.478", "O -0.887 -0.603 2.012", "O 0.392 -2.221 0.436", "O 1.332 0.062 1.016", "O -2.487 0.402 0.210", "H 0.131 0.468 -3.735", "H -1.013 -1.365 -2.634", "H 1.390 -1.062 -2.353", "H 1.927 -2.157 2.753", "H -1.543 -0.243 1.332", "H -3.185 -0.184 -0.125", "H -1.089 0.570 -0.780", "H -2.931 1.226 0.469"], "saddle 8": ["F 1.823 1.261 1.230", "Si 1.592 -0.303 1.101", "F 2.401 -1.043 -0.049", "F 2.417 -0.810 2.382", "O 0.513 0.474 -0.852", "Si 1.266 0.548 -2.346", "O -1.394 -1.809 -0.321", "P -1.388 -1.137 1.104", "O -1.697 -2.330 2.073", "O -2.245 0.054 1.243", "O 0.119 -0.862 1.464", "O -1.257 2.245 -0.133", "H 2.629 1.112 -2.205", "H 0.449 1.415 -3.226", "H 1.339 -0.825 -2.889", "H -1.170 -1.198 -1.049", "H -2.639 -2.554 2.183", "H -1.733 1.609 0.448", "H -0.121 1.228 -0.621", "H -0.904 2.924 0.463"]}, "run_times": ["search by a learned potential (OrbMol-v2) plus a model of solvation, 3 runs (11 to 20 atoms): 78 to 1,100 s each on 16 vCPUs (AMD EPYC, Intel Xeon).", "convergence of saddles, with the descents to their ends, by B3LYP-D4 in C-PCM water, in PySCF, 9 runs (20 atoms): 314 to 1,032 s each on 8 vCPUs (AMD EPYC, Intel Xeon).", "relaxation of the lowest candidates by B3LYP-D4 in C-PCM water, in PySCF, 7 runs (20 atoms): 300 to 447 s each on 8 vCPUs (AMD EPYC, Intel Xeon).", "vibrations by B3LYP-D4 in C-PCM water, in PySCF, 16 runs (11 to 20 atoms): 85 to 610 s each on 16 vCPUs (AMD EPYC, Intel Xeon).", "def2-TZVPD single points in PySCF, in four functionals in SMD water, and in ωB97M-V also in C-PCM and a vacuum, 22 runs (6 to 20 atoms): 39 to 1,257 s each on 4 vCPUs (AMD EPYC, Intel Xeon).", "search by a learned potential (OrbMol-v2) plus a model of solvation, 3 runs (6 to 9 atoms): 18 to 175 s each on 4 vCPUs (AMD EPYC).", "relaxation of the lowest candidates by B3LYP-D4 in C-PCM water, in PySCF, 5 runs (6 to 11 atoms): 17 to 437 s each on 4 vCPUs (AMD EPYC).", "vibrations by B3LYP-D4 in C-PCM water, in PySCF, 4 runs (6 to 11 atoms): 21 to 162 s each on 4 vCPUs (AMD EPYC)."]}